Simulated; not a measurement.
{"formula": "C15H12Br2O3", "space_group": "P-1", "property": "refractive index and optical absorption", "method": {"name": "r²SCAN+rVV10 by independent particles, moved to HSE06's gap, without excitons, local fields, phonons or spin–orbit coupling", "program": "dft", "known_error": "In our tests on three crystals of molecules or rare-gas atoms the refractive index was 6 to 9% too high, partly because their relaxed cells are denser than the measured ones."}, "notes": ["Local fields, which are strong in a molecule or a molecular ion, would lower the index most along its bonds, and can halve the birefringence, though they hardly changed a carbonate's.", "The onsets rest on HSE06's gap, which is too narrow in such crystals, and leave out excitons, which lower a real edge and so take back much of that error, or reverse it. In our two tests, that gap lay 0.3 and 0.4 eV above the measured edge of absorption.", "Coordinates of k are in the reciprocal axes of the conventional cell.", "The remaining notes are on the crystal's structure and ground state.", "In a crystal of molecules, the gap in r²SCAN+rVV10 was typically 35 to 45% narrower than by G₀W₀ in our tests."], "values": {"refractive_index_at_long_wavelengths": 1.84, "electronic_permittivity": 3.38, "refractive_index_at_589_nm": 1.91, "refractive_index_at_589_nm_by_polarisation": {"at 26° from a": 1.64, "at 32° from b": 1.91, "at 41° from c": 2.14}, "birefringence_at_long_wavelengths": 0.419, "birefringence_at_589_nm": 0.5, "abbe_number": 15, "onset_of_direct_absorption_at_1_per_μm_eV": 3.73, "onset_above_band_gap_eV": 0.01, "onset_of_direct_absorption_at_10_per_μm_eV": 3.85, "direct_absorption_at_589_nm_per_μm": 0, "efficiency_of_an_ideal_solar_cell_0.5_μm_thick_by_direct_absorption_percent": 0.5}, "structure": {"cell": {"a": 7.003, "b": 9.941, "c": 10.578, "alpha": 84.81, "beta": 82.04, "gamma": 70.24}, "sites": [["C", "2i", 0.0706, 0.3641, 0.3375], ["C", "2i", 0.0834, 0.2365, 0.4044], ["C", "2i", 0.182, 0.1285, 0.7892], ["C", "2i", 0.1823, 0.4493, 0.3656], ["C", "2i", 0.1915, 0.0983, 0.9191], ["C", "2i", 0.2065, 0.1901, 0.5041], ["C", "2i", 0.2163, 0.0271, 0.1792], ["C", "2i", 0.2335, 0.0454, 0.5646], ["C", "2i", 0.2588, 0.0198, 0.7021], ["C", "2i", 0.2842, 0.958, 0.965], ["C", "2i", 0.2984, 0.6477, 0.311], ["C", "2i", 0.3006, 0.4041, 0.4672], ["C", "2i", 0.3113, 0.2768, 0.536], ["C", "2i", 0.3497, 0.8787, 0.7479], ["C", "2i", 0.3644, 0.8495, 0.8765], ["H", "2i", -0.0048, 0.1721, 0.3831], ["H", "2i", 0.0518, 0.0737, 0.1757], ["H", "2i", 0.1085, 0.238, 0.7565], ["H", "2i", 0.1279, 0.1842, 0.9846], ["H", "2i", 0.2478, 0.9743, 0.2724], ["H", "2i", 0.2573, 0.696, 0.4041], ["H", "2i", 0.2861, 0.111, 0.161], ["H", "2i", 0.2763, 0.7305, 0.2348], ["H", "2i", 0.3825, 0.47, 0.4933], ["H", "2i", 0.4091, 0.7938, 0.6811], ["H", "2i", 0.4083, 0.2421, 0.6122], ["H", "2i", 0.4577, 0.5777, 0.3008], ["O", "2i", 0.1671, 0.5694, 0.2932], ["O", "2i", 0.2347, 0.9477, 0.5005], ["O", "2i", 0.3041, 0.9187, 0.0881], ["Br", "2i", 0.1006, 0.5731, 0.7951], ["Br", "2i", 0.5013, 0.6608, 0.9373]], "relaxed_in": "r²SCAN+rVV10", "starting_structure": "a measured one from the Crystallography Open Database"}, "ground_state": {"method": "r²SCAN+rVV10", "program": "dft", "energy_above_hull_meV_per_atom": 256, "magnetic_order": "none"}, "notes_on_the_results": {"notes": ["Every transition is moved up by 0.78 eV, which makes the least direct gap 3.72 eV, as in HSE06. That is also its band gap.", "The transition across r²SCAN+rVV10's least direct gap, at the zone-boundary point k = (0.5, 0, 0), is forbidden or nearly so: its Kane energy 2|p|²/m is under 0.01 eV. The first transition at that point whose mean Kane energy is 1 eV or more lies 0.35 eV higher.", "Some polarisation reaches 1 per μm at 3.72 eV, and at 4.03 eV all of them do, a spread of 0.30 eV. The first polarisation lies at 25° from b and the last nearly perpendicular to the bc plane, 87° apart.", "Up to 11 eV, the mean ε₂, smoothed by 0.1 eV, has 5 peaks, of which the lowest in energy and the most prominent are 4.9 at 4.1 eV, 3.8 at 5.4 eV, 3.1 at 6.1 eV and 2.4 at 7.8 eV."]}, "run_times": {"this_property": ["HSE06 single point with band energies (64 atoms, 18 k-points, bands at 7 k-points): 78 s on 32 vCPUs (Intel Xeon).", "r²SCAN+rVV10 single point with independent-particle optics (64 atoms, 30 k-points, 265 bands, k·p interpolation between the k-points): 65 s on 16 vCPUs (Intel Xeon).", "r²SCAN+rVV10 single point with independent-particle optics (64 atoms, 30 k-points, 1 k-point for the optics, 92 empty bands): 33 s on 16 vCPUs (AMD EPYC).", "Together these used 68 vCPU-minutes."]}}